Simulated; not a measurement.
{"formula": "Ni3CoF8", "space_group": "C222", "property": "refractive index and optical absorption", "method": {"name": "r²SCAN+U by independent particles, moved to HSE06's gap, without excitons, local fields, phonons or spin–orbit coupling", "program": "dft", "known_error": "We have no test on magnets, and in our tests on 54 other crystals with direct gaps over 1.2 eV, it missed the refractive index measured below the gap by 3% on average."}, "notes": ["In a magnet one shift for all transitions is crude, and those within an ion's own shell, which colour many such crystals, are missing. Its magnetic order, with its orbitals, has less symmetry than the given structure, and so adds to any difference between polarisations. Domains, or warmth, would average that part out.", "The onsets share the error of HSE06's gap. In our tests on 44 magnetic insulators of 3d metals, HSE06 missed the measured gap, mostly an edge of absorption, by 0.7 eV on average, and was usually too wide.", "Coordinates of k are in the reciprocal axes of the conventional cell.", "The remaining notes are on the crystal's structure and ground state.", "In our tests on five chlorides and bromides, the gap in r²SCAN with a U was up to 1.5 eV too narrow. We have tested no fluoride, whose gap may be several eV too narrow.", "r²SCAN+U can choose the wrong magnetic order, or give one to a crystal that really has none."], "caution": "Some of these results are doubtful; see the notes after them.", "structure": {"cell": {"a": 5.431, "b": 9.196, "c": 5.979}, "sites": [["Ni", "2a", 0, 0, 0], ["Ni", "4k", 0.25, 0.25, 0.7518], ["Co", "2d", 0, 0, 0.5], ["F", "4g", 0, 0.219, 0], ["F", "4h", 0, 0.2217, 0.5], ["F", "8l", 0.2442, 0.0311, 0.7538]], "relaxed_in": "r²SCAN+U (U = 2.4 eV on Ni and 2.3 eV on Co)", "starting_structure": "a calculated one from the Alexandria database"}, "values": {"refractive_index_at_long_wavelengths": 1.52, "electronic_permittivity": 2.31, "refractive_index_at_589_nm": 1.53, "refractive_index_at_589_nm_by_polarisation": {"along a": 1.51, "along b": 1.53, "along c": 1.55}, "birefringence_at_long_wavelengths": 0.033, "birefringence_at_589_nm": 0.035, "abbe_number": 61, "onset_of_direct_absorption_at_1_per_μm_eV": 5.2, "onset_above_band_gap_eV": 0.19, "onset_of_direct_absorption_at_10_per_μm_eV": 6.62, "direct_absorption_at_589_nm_per_μm": 0, "efficiency_of_an_ideal_solar_cell_0.5_μm_thick_by_direct_absorption_percent": 0.0}, "ground_state": {"method": "r²SCAN+U", "program": "dft", "energy_above_hull_meV_per_atom": 100, "magnetic_order": "ferrimagnetic", "kind_of_order_is_decided_in_this_method": false}, "notes_on_the_results": {"notes": ["Every transition is moved up by 1.01 eV, which makes the least direct gap 5.01 eV, as in HSE06. That is also its band gap.", "The transition across r²SCAN+U's least direct gap, at a point near k = (0.51, 0.03, 0.5), is forbidden or nearly so: its Kane energy 2|p|²/m is under 0.01 eV. No transition at that point up to 3.0 eV higher has a mean Kane energy of 1 eV.", "Some polarisation reaches 1 per μm at 5.19 eV, but from 5.58 to 5.95 eV none does, and only at 6.01 eV do they all. By axis, it is first reached at 5.41 eV along a, 5.19 eV along b and 5.20 eV along c. In between, the strongest absorption falls back to 0.01 per μm, at 5.64 eV.", "Up to 12 eV, the mean ε₂, smoothed by 0.1 eV, has peaks of 1.1 at 7.0 eV and 1.7 at 9.6 eV.", "A weaker band lies below the main absorption, and the onset at 1 per μm may be either's.", "The remaining notes are on the crystal's structure and ground state.", "The magnetic order is undecided, since the lowest states are too close to rank with confidence."]}, "run_times": {"this_property": ["HSE06 single point with band energies (12 atoms, 32 k-points, bands at 6 k-points, spin-polarised): 58 s on 16 vCPUs (AMD EPYC).", "r²SCAN+U single point with independent-particle optics (12 atoms, 240 k-points, 120-point k-mesh for the optics, 120 bands, k·p interpolation between the k-points, spin-polarised): 59 s on 16 vCPUs (AMD EPYC).", "r²SCAN+U single point with independent-particle optics (12 atoms, 240 k-points, 1 k-point for the optics, 41 empty bands, spin-polarised): 84 s on 16 vCPUs (AMD EPYC).", "Together these used 54 vCPU-minutes."]}}